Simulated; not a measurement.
{"material": "amorphous Bi₅₃Pb₂₈Al₁₉ oxide", "nominal_atomic_percent": {"Al": 8.05, "Bi": 22.46, "O": 57.63, "Pb": 11.86}, "how_its_cells_were_made": "The learned potential PET-MAD-S 1.6 cooled 6 melts of about 98 atoms (starting temperature 4100 to 4500 K) at 90 to 99 K/ps, with its pressure corrected to DFT's, to 45% of their starting temperature, and then to 300 K in a few ps. VASP, in r²SCAN+rVV10 without spin, then relaxed each glass's atoms and volume at 0 K. Springs kept the hot anions from pairing. So fast a quench leaves more disorder than a real glass has, and the composition may really crystallise or unmix.", "cell": "Number 3 of 6. One cell's values scatter about the glass's.", "atoms_in_the_cell": {"Al": 8, "Bi": 22, "O": 56, "Pb": 11}, "structure": {"method": "A learned potential's quench, last relaxed in r²SCAN+rVV10 by our DFT code.", "cubic_cell_side_angstrom": 11.985, "positions_angstrom": {"Al": [[11.11, 9.28, 5.38], [10.71, 7.86, 2.78], [5.69, 3.93, 8.92], [7.7, 6.68, 2.12], [6.45, 9.27, 8.44], [2.75, 5.87, 2.58], [1.52, 0.81, 6.16], [5.78, 2.15, 11.46]], "Bi": [[5.45, 6.49, 4.74], [1.44, 6.78, 5.45], [8.29, 8.27, 11.23], [0.72, 8.3, 0.22], [0.75, 11.24, 3.14], [5.47, 3.84, 2.51], [3.93, 0.9, 8.5], [3.76, 7.11, 8.47], [8.23, 8.65, 5.52], [3.84, 8.86, 2.4], [10.18, 5.69, 5.7], [8.15, 1.52, 1.61], [3.95, 0.69, 2.05], [4.09, 9.84, 6.14], [1.66, 2.96, 3.14], [1.83, 11.92, 11.14], [7.66, 9.88, 2.38], [7.5, 3.5, 5.92], [11.05, 1.9, 8.55], [10.23, 11.34, 11.22], [7.7, 6.16, 8.3], [5.75, 10.97, 11.59]], "O": [[5.72, 10.38, 1.87], [2.68, 8.69, 7.22], [7.76, 5.95, 10.83], [9.89, 10.25, 6.27], [5.27, 8.31, 7.47], [7.52, 5.67, 6.23], [7.98, 8.78, 7.72], [5.61, 0.89, 10.2], [2.2, 7.43, 1.96], [8.24, 10.3, 0.24], [2.32, 5.3, 4.2], [8.11, 11.87, 3.1], [11.68, 6.54, 0.03], [0.54, 10.1, 4.86], [0.19, 5.18, 6.26], [2.28, 4.47, 1.62], [3.73, 11.44, 0.24], [11.33, 9.64, 10.93], [1.93, 1.35, 1.68], [5.36, 5.59, 8.43], [3.89, 8.44, 4.48], [11.6, 9.01, 1.8], [7.09, 7.28, 3.66], [5.04, 2.72, 7.86], [10.04, 8.88, 4.03], [4.52, 6.16, 2.79], [11.32, 7.88, 6.39], [11.74, 0.54, 9.99], [2.69, 1.58, 10.16], [2.49, 2.03, 6.94], [6.53, 8.65, 10.1], [7.48, 3.96, 8.74], [7.02, 7.78, 0.86], [4.35, 2.32, 0.58], [6.97, 2.35, 3.09], [9.5, 3.61, 5.41], [6.41, 0.73, 0.68], [9.43, 6.92, 1.97], [9.87, 5.58, 7.86], [6.06, 10.93, 8.13], [0.29, 3.45, 9.03], [2.61, 10.79, 9.58], [6.87, 10.02, 4.82], [2.73, 10.64, 2.86], [11.87, 0.81, 6.9], [9.14, 10.98, 9.48], [11.65, 6.49, 3.39], [3.64, 2.68, 3.7], [7.05, 5.16, 1.59], [2.77, 5.94, 7.07], [2.43, 11.37, 6.7], [7.4, 2.85, 11.83], [5.2, 3.67, 10.57], [1.32, 0.88, 4.42], [6.06, 4.44, 4.45], [8.1, 0.85, 6.18]], "Pb": [[11.14, 5.21, 1.63], [5.78, 5.95, 11.81], [8.81, 4.02, 10.67], [6.51, 0.28, 4.73], [10.06, 0.4, 5.3], [2.88, 3.56, 11.35], [0.1, 5.54, 8.55], [10.14, 9.13, 8.41], [7.55, 0.51, 8.55], [1.18, 10.17, 8.04], [3.63, 3.72, 6.1]]}}, "density": {"method": "The volume that VASP's r²SCAN+rVV10 gave after the learned potential's quench.", "known_error": "It was 4% from the measured density (root mean square) in 45 oxide glasses and dense films.", "g_per_cm3": 7.71}, "thermal_conductivity": {"method": "Calculated by the harmonic theory of Allen and Feldman, in r²SCAN+rVV10 without spin, by our plane-wave PAW DFT code. That relaxed the cell's atoms again at its volume, to 0.003 eV/Å, and found its force constants by perturbation theory, at 500 eV and Γ. They were interpolated to 4×4×4 wavevectors, with the long-ranged forces of the Born charges. A mode's diffusivity sums its couplings to the others by the heat flux, and we gave that sum's delta function a Gaussian's standard deviation of 0.83 meV, which is four spacings of the lower half of the modes. The modes have Bose–Einstein statistics, and the structure is frozen at every temperature. Anharmonicity, the long free paths of sound waves, any electrons' heat and a film's interfaces are left out.", "known_error": "It usually reads low, and it failed its check on films. For about 55 bulk oxide glasses at room temperature, it gave a median 0.8 of the measured value, and 0.65 to 1.1 for eight in ten. About a quarter of those were measured as diffusivities, which we multiplied by our own heat capacities. For 19 oxide and nitride films the median was 0.8 too, but that range was 0.5 to 1.6, and it predicted the changes between one laboratory's films no better than assuming none. In–Zn and In–Ga–Zn oxides read 0.45 to 0.75, and no oxide of Hf or Zr could be checked. Other temperatures are nearly unchecked, and the cold values can be much lower still, as Si₃N₄'s was at 100 K.", "cautions": ["Some of these results are doubtful; see the notes after them."], "at_300_k_w_per_m_k": 0.432, "along_x_y_and_z_at_300_k_w_per_m_k": [0.412, 0.439, 0.444], "by_temperature_w_per_m_k": {"100 K": 0.245, "150 K": 0.321, "200 K": 0.373, "250 K": 0.408, "300 K": 0.432, "400 K": 0.46, "500 K": 0.475, "600 K": 0.483}, "notes_on_the_results": {"cautions": ["In this cell, the Bragg reflections are near or over our limit for a glass, so there may be some crystalline order."]}}, "dielectric_response": {"method": "Perturbation theory in r²SCAN+rVV10 by our DFT code, on a shifted 2×2×2 mesh, with the ions' part from the harmonic modes at Γ. One soft mode can dominate that part in a cell.", "known_error": "These weren't themselves checked against measurements. In 356 oxide cells both constants were a median 2% above those of a method in VASP, whose static constant erred by about 25% against measured oxides. That one was 1.6 to 1.8 times too high for five of nine films with much La or Zr, and only 0.4 to 0.6 of the four highest measured constants, those of Nb₂O₅, SrTa₂O₆, LaLuO₃ and a bismuth borate.", "electronic_dielectric_constant": 4.82, "static_dielectric_constant": 24.4, "mean_born_charges_e": {"Al": 2.71, "Bi": 3.81, "O": -2.44, "Pb": 2.82}}, "run_times": ["r²SCAN+rVV10 relaxation, perturbation theory with a field and Allen–Feldman sums in our DFT code (97 atoms): 824 s on 16 vCPUs (AMD EPYC)."]}